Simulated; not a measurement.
{"formula": "Tl2OsCl6", "space_group": "I4/mmm", "property": "relaxed structure and formation energy", "method": {"name": "r²SCAN+rVV10", "program": "our DFT code"}, "notes": ["A learned potential took the relaxation's first steps, and DFT finished it. No distortion of lower symmetry was looked for, except any that an order of spins or orbitals brings, so the crystal may be unstable against one.", "The values with spin–orbit coupling rest on a further run, with no atom moved and the spins started along c. All the others leave it out. In our tests on six compounds, our DFT code and VASP differed by 0.01 eV per atom on average in the coupling's effect on the formation energy.", "The hull is built from a list of measured and predicted phases of these elements, in the same method. Most of those were relaxed by a learned potential and then loosely by DFT, which in a few left the potential's cell as it was.", "In our tests the cohesive energies of 22 transition metals missed by 0.4 eV per atom on average, and a compound carries its elements' errors in proportion.", "Without spin–orbit coupling, which lowers free atoms of Tl, Pb, Bi and Po, the cohesive energy is too high.", "A label such as Cl1 counts that element's sites, in the structure's order.", "The formation energy is relative to hcp Tl, hcp Os and Cl₂ molecules.", "Its gap is called direct or indirect in the zone of the magnetic cell, which is twice as large as the crystal's primitive cell and folds its bands.", "Without a U, the gap in r²SCAN+rVV10 of a compound with moments on an open d shell can be several times too narrow.", "With spin–orbit coupling a gap in r²SCAN+rVV10 is usually too narrow, so it needn't be nearer the real one than the gap without.", "The magnetic orders were compared without spin–orbit coupling, which is strong on Os, and can change which is lowest.", "r²SCAN+rVV10 can choose the wrong magnetic order, or give one to a crystal that really has none."], "caution": "Some of these results are doubtful; see the notes after them.", "structure": {"cell": {"a": 7.013, "c": 9.247}, "sites": [["Tl", "4d", 0, 0.5, 0.25], ["Os", "2a", 0, 0, 0], ["Cl", "4e", 0, 0, 0.2488], ["Cl", "8h", 0.2369, 0.2369, 0]], "relaxed_in": "r²SCAN+rVV10", "before_relaxation": {"source": "a calculated one, made by putting other elements into a structure from the Materials Project or the Crystallography Open Database and relaxing it with the learned potential PET-OMat", "space_group": "Fm-3m", "cell": {"a": 10.018}, "sites": [["Tl", "8c", 0.25, 0.25, 0.25], ["Os", "4a", 0, 0, 0], ["Cl", "24e", 0.2341, 0, 0]]}}, "values": {"formation_energy_eV_per_atom": -1.005, "energy_above_hull_meV_per_atom": 0, "cohesive_energy_eV_per_atom": 3.36, "band_gap_eV": 0.29, "gap_is_direct": false, "least_direct_gap_eV": 0.47, "density_g_per_cm3": 5.93, "volume_Å3_per_atom": 25.27, "magnetic_order": "antiferromagnetic", "kind_of_order_is_decided_in_this_method": false, "net_moment_μB_per_formula_unit": 0.0, "formation_energy_with_spin_orbit_eV_per_atom": -0.962, "band_gap_with_spin_orbit_eV": 0.0, "dimensions_of_bonding": 3, "is_polar": false, "nearest_neighbours_Å": {"Os–Cl": 2.3, "Tl–Cl": 3.39}, "neighbours": {"Tl": "12 Cl (8 at 3.39 and 4 at 3.51 Å) [TlCl₁₂ cuboctahedron]", "Os": "6 Cl (2 at 2.30 and 4 at 2.35 Å) [OsCl₆ octahedron]", "Cl1": "1 Os at 2.30 Å and 4 Tl at 3.51 Å", "Cl2": "1 Os at 2.35 Å and 4 Tl at 3.39 Å"}, "lowest_mixture_of_other_formulas": [{"formula": "TlOsCl6", "space_group": "F-43m", "share_of_atoms": 0.711, "formation_energy_eV_per_atom": -0.859, "structure_is_from": "our own calculations"}, {"formula": "TlCl", "space_group": "Pm-3m", "share_of_atoms": 0.267, "formation_energy_eV_per_atom": -1.214, "structure_is_from": "the Materials Project"}, {"formula": "Os", "share_of_atoms": 0.022}], "energy_above_that_mixture_meV_per_atom": -71}, "notes_on_the_results": {"notes": ["The crystal's relaxation began in space group Fm-3m with 9 atoms in the primitive cell, and didn't keep that symmetry.", "Through its 12 Cl, Tl shares faces with 6 Tl and 4 Os, and corners with 12 Tl. Through its 6 Cl, Os shares faces with 8 Tl.", "Another structure of this formula, one from OQMD in space group C2/m, lies 27 meV per atom above the crystal.", "The magnetic order is undecided, since the states that were compared may fill their orbitals differently.", "Against the structure on which the magnetic orders were first compared, the lowest one's relaxation strains the crystal by up to 4.3% and shifts atoms by up to 0.08 Å.", "With spin–orbit coupling it has no gap, as the valence and conduction bands overlap by at least 0.04 eV."], "on_the_method": {"known_error": "On compounds with a large volume per atom in our tests, it missed measured formation enthalpies by 0.06 eV per atom and volumes by 1.7% on average. Its competing phases and elements may have used any of our builds. Put on one zero, their energies agreed within 0.13 meV per atom in nine of ten, but about one magnetic run in fifty ended in another state."}}, "run_times": {"relaxation_and_ground_state": ["Our DFT code, r²SCAN+rVV10 single point, 8 runs (9 atoms): from 4 s (4×4×4 k-mesh, spin-polarised) to 11 s (5×5×5 k-mesh, spin-polarised, light settings) on 4 vCPUs (AMD EPYC), summing to 63 s.", "Our DFT code, r²SCAN+rVV10 single point, 3 runs (18 atoms, 64 k-points, spin-polarised, light settings): 7 to 9 s each on 16 vCPUs (AMD EPYC), summing to 24 s.", "Our DFT code, r²SCAN+rVV10 relaxation, 7 runs (spin-polarised): from 5 s (9 atoms, 432 k-points, 2 steps) to 31 s (18 atoms, 192 k-points, 5 steps) on 16 vCPUs (AMD EPYC), summing to 96 s.", "Our DFT code, r²SCAN+rVV10 single point with band energies, 3 runs (18 atoms, spin-polarised): from 9 s (36 k-points, bands at 11 k-points) to 18 s (96 k-points, bands at 40 k-points) on 16 vCPUs (AMD EPYC), summing to 39 s.", "Our DFT code, r²SCAN+rVV10+SOC single point with band energies (18 atoms, 36 k-points, bands at 11 k-points): 23 s on 16 vCPUs (AMD EPYC).", "Together these used 53 vCPU-minutes."]}}